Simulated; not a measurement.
{"formula": "TbMg", "space_group": "Pm-3m", "property": "relaxed structure and formation energy", "method": {"name": "r²SCAN", "program": "our DFT code", "known_error": "On compounds of trivalent lanthanides with 4f in the core in our tests, it missed measured volumes by 1.5% and five formation enthalpies by 0.1 eV per atom on average. Its competing phases and elements may have used one too. Put on one zero, their energies agreed within 0.13 meV per atom in nine of ten, but about one magnetic run in fifty ended in another state."}, "notes": ["A learned potential took the relaxation's first steps, and DFT finished it. No distortion of lower symmetry was looked for, except any that an order of spins or orbitals brings, so the crystal may be unstable against one.", "The hull is built from a list of measured and predicted phases of these elements, in the same method. Most of those were relaxed by a learned potential and then loosely by DFT, which in a few left the potential's cell as it was.", "The states at the Fermi level are averaged over about 0.1 eV.", "Tb is calculated as trivalent, with its 4f electrons held in the core, so their moment and levels are left out. Its PAW file is pslibrary's, regenerated with an added f projector that was set by agreement with VASP."], "values": {"formation_energy_eV_per_atom": -0.099, "energy_above_hull_meV_per_atom": 0, "band_gap_eV": 0.0, "states_at_fermi_level_per_eV_per_atom": 1.31, "unenhanced_sommerfeld_coefficient_mJ_per_K2_per_mol_of_atoms": 3.09, "density_g_per_cm3": 5.54, "volume_Å3_per_atom": 27.48, "magnetic_order_without_4f_moments": "none", "dimensions_of_bonding": 3, "is_polar": false, "nearest_neighbours_Å": {"Tb–Mg": 3.29}, "neighbours": {"Tb": "8 Mg at 3.29 Å and 6 Tb at 3.80 Å", "Mg": "8 Tb at 3.29 Å [cube]"}, "shortest_distances_of_other_pairs_Å": {"Mg–Mg": 3.8}, "lowest_mixture_of_other_formulas": [{"formula": "Tb5Mg3", "space_group": "P4/mmm", "share_of_atoms": 0.571, "formation_energy_eV_per_atom": -0.063, "structure_is_from": "Alexandria"}, {"formula": "TbMg2", "space_group": "P6_3/mmc", "share_of_atoms": 0.429, "formation_energy_eV_per_atom": -0.096, "structure_is_from": "the Materials Project"}], "energy_above_that_mixture_meV_per_atom": -22}, "measured": ["Measured at an unlisted temperature: a = 3.778 Å (Schäfer et al., Journal of Magnetism and Magnetic Materials 4, 28, 1977; COD 1522842). The relaxed volume is 1.9% larger.", "Measured: volume 27.35 Å³/atom (diffraction)."], "structure": {"cell": {"a": 3.802}, "sites": [["Tb", "1a", 0, 0, 0], ["Mg", "1b", 0.5, 0.5, 0.5]], "relaxed_in": "r²SCAN", "before_relaxation": {"source": "a measured one from the Crystallography Open Database", "space_group": "Pm-3m", "cell": {"a": 3.778}, "sites": [["Tb", "1a", 0, 0, 0], ["Mg", "1b", 0.5, 0.5, 0.5]]}}, "notes_on_the_results": {"notes": ["The formation energy is relative to hcp Tb (with weak ferromagnetic 5d moments in r²SCAN; another order or stacking of that metal may lie slightly lower) and hcp Mg.", "Learned potentials relaxed some other structures of this formula and put them higher, and DFT didn't calculate them, so one may still be lower. The nearest are in space groups Imma and C2, and are estimated to lie about 50 and 100 meV per atom higher.", "The relaxed crystal is itself among the listed phases, one from the Materials Project, and the Materials Project or the COD lists a sample in its space group.", "Formation energies here have false steps from one lanthanide to the next. The energy above the hull mostly cancels these steps. These calculations overstate the lanthanides' contraction. In our r²SCAN tests against measured cells, insulators' volumes were typically 2% too large with Pr or Nd and 1 to 2% too small with Dy to Tm, against 0.5% too large with Y, La or Lu.", "No lower state came from starting with parallel or opposed spins.", "In r²SCAN the crystal came out without moments, but a metal with much Tb can have a lower state with weak 5d moments, as the element has. Its formation energy, and any height above the hull, would then be slightly too high."]}, "run_times": {"relaxation_and_ground_state": ["Our DFT code, r²SCAN single point, 9 runs: from 4 s (2 atoms, 1,024 k-points, light settings) to 10 s (4 atoms, 512 k-points, spin-polarised, light settings) on 4 vCPUs (AMD EPYC), summing to 58 s.", "Our DFT code, r²SCAN relaxation, 2 runs (2 atoms): 7 s (13×13×13 k-mesh, 5 steps) and 10 s (4,000 k-points, 3 steps) on 4 vCPUs (AMD EPYC).", "Our DFT code, r²SCAN single point with band energies (2 atoms, 864 k-points, bands at 140 k-points): 6 s on 4 vCPUs (AMD EPYC).", "Together these used 5.4 vCPU-minutes."]}}